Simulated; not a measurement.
{"material": "amorphous SiO₂/largely crystalline HfO₂ with an oxide layer of 75% Ti and 25% Bi", "family": "dipole layers between amorphous silica and largely crystalline hafnia", "design": {"dopant": "Ti", "codopant": "Bi", "share": 25}, "added_cations_1e14_per_cm2": {"Bi": 1.81, "Ti": 5.44}, "method": "Learned potentials made this structure. NEP89 quenched the two films, and PET-MAD relaxed them, and then, with every mass set to 25 u, melted the middle of the stack at 5000 K, held it at 3200 K for 4.5 ps, cooled it to 1400 K in 9 ps and then to 100 K, and relaxed it. r²SCAN at 500 eV (PAW, Γ point, dipole correction) then relaxed it for up to 12 steps, towards 0.12 eV/Å. Atoms tagged 0 stayed where the potentials put them, and those tagged 2 moved as one body. The undoped stacks' and crystalline oxides' values were calculated beforehand in the DFT code, with the same PAW files. A threshold shift is the vacuum step of a blank, which is the same stack with a layer of HfO₂, less this stack's.", "check_against_measurements": "This method missed its check: for six elements, differences between mean shifts were 0.32 V off, where 0.25 was allowed and predicting no change gives 0.44. That supports a large change's direction, and not its size. The other quantities are unchecked. No measured shift was compared for Bi. Measured with Ti alone, in other stacks: about +0.25 V for 1 nm of its oxide (Maeng et al., Applied Physics Letters 96, 082905, 2010).", "limits": "There is no silicon channel, gate metal or fixed charge, and the layer was put at the interface by hand. The potentials have no explicit long-range electrostatics. PET-MAD's energies favour large dipoles more than r²SCAN's do, so it probably exaggerates differences between layers. The slab's free faces can set its gap. The melt's height is fixed by an assumed volume for each oxide, which the added thickness mostly repeats.", "note": "This is one small glass. Its step scatters from glass to glass by 0.6 to 1.2 V, depending on the layer, so only the mean of many is a prediction. A state's shares are as the DFT code divides it among the atoms, and another division would give other shares.", "zero_of_the_shifts": "The blank only adds HfO₂ to HfO₂, which should shift nothing, yet its vacuum step lies 0.26 ± 0.05 V from that of the stack with no layer, for an unknown cause. So the zero of these shifts is unsure by about that much, and those from the blank were mostly more negative than the measured ones.", "threshold_shift_of_all_cells_V": {"mean": -0.28, "standard_error": 0.057, "cells": 126, "mean_from_the_stack_with_no_layer": -0.018}, "r2SCAN": {"vacuum_step_hafnia_less_silica_eV": -1.138, "slab_gap_eV": 3.225, "highest_filled_state_shares": {"Si": 0.0, "O": 0.95, "Hf": 0.05, "Bi": 0.0, "Ti": 0.0}, "lowest_empty_state_shares": {"Si": 0.0, "O": 0.19, "Hf": 0.02, "Bi": 0.01, "Ti": 0.78}, "threshold_shift_V": -0.342, "largest_force_left_eV_per_angstrom": 0.101, "dopants": {"Bi": {"effective_coordination_number": 3.56, "oxygen_bond_angstrom": 2.195, "share_of_its_oxygens_on_Si": 0.14, "share_of_its_oxygens_on_Hf": 1.0}, "Ti": {"effective_coordination_number": 4.3, "oxygen_bond_angstrom": 1.867, "share_of_its_oxygens_on_Si": 0.3, "share_of_its_oxygens_on_Hf": 0.61}}, "Si_O_Si_bridges": 43, "oxygens_on_one_Si": 10, "O_O_bonds": 0}, "structure_from_the_learned_potentials": {"cell_angstrom": [10.5, 10.5, 29.0], "elements": "Si O Si O O O O O O Si O O Si O O O Si O O O Si O O O Si O O O O O Si O Si Si Si Si Si Si O O O O O Si Si O O O Si O O Si O Si Si O O Si O Si O O O O Si O O O O O Si O O Hf O O O O O O O O Hf Hf O Hf O O Hf O O O O O O O O O Hf Hf Hf Hf Hf Hf Hf O Hf O O O O O Hf Hf Hf Hf O O O Hf O O O Hf O O O Hf O O O O O Hf Hf O O O O Hf O Hf O O O O Bi O O O O O Ti Ti Ti Ti O O O O O Ti Ti O Bi O O", "tags": "00101001100001000111111100000101000011100011011011010110011001000110111021122122111211212121211222121211122111121121221122221122221212211212122111111111111111111111111", "positions_angstrom": [[4.132, 8.754, 5.958], [2.688, 8.373, 5.256], [8.52, 9.88, 13.315], [7.721, 10.191, 6.319], [8.562, 8.585, 12.354], [3.812, 10.216, 6.566], [1.936, 1.716, 6.076], [3.888, 3.232, 10.07], [1.769, 0.652, 12.836], [5.612, 3.394, 6.67], [0.353, 2.418, 8.166], [10.269, 0.332, 6.672], [8.254, 7.881, 8.493], [9.119, 2.692, 10.362], [8.756, 3.938, 7.928], [3.432, 5.638, 8.376], [9.342, 2.672, 8.76], [1.613, 2.158, 10.67], [3.784, 8.826, 12.222], [6.074, 1.827, 10.401], [4.56, 8.356, 10.878], [6.162, 4.558, 10.521], [7.797, 3.187, 12.657], [1.516, 6.394, 10.127], [0.407, 1.832, 6.628], [3.043, 1.366, 8.346], [9.001, 9.326, 8.476], [4.945, 4.82, 6.246], [0.233, 7.231, 5.577], [9.929, 6.441, 11.607], [9.237, 6.753, 6.016], [3.514, 8.029, 9.679], [8.638, 3.799, 6.301], [2.546, 6.866, 9.001], [3.883, 5.871, 6.821], [1.753, 7.31, 6.103], [0.979, 6.84, 11.592], [6.028, 0.611, 14.299], [3.729, 0.738, 10.79], [9.83, 2.774, 5.8], [2.514, 5.866, 5.926], [5.71, 3.415, 8.274], [10.354, 2.501, 12.606], [1.388, 2.124, 12.297], [7.04, 8.724, 6.1], [6.924, 1.869, 14.912], [9.651, 9.81, 14.499], [8.46, 1.379, 8.282], [5.494, 3.27, 9.845], [8.581, 0.68, 12.309], [4.424, 7.41, 6.846], [8.516, 7.204, 11.542], [5.634, 8.903, 5.296], [6.038, 5.656, 11.706], [8.895, 2.265, 11.941], [9.16, 6.843, 7.639], [8.917, 5.226, 5.588], [3.007, 1.883, 9.891], [8.048, 7.412, 10.002], [3.354, 1.25, 6.777], [6.888, 8.104, 7.622], [1.082, 8.42, 11.93], [7.098, 3.296, 6.004], [4.581, 2.198, 6.266], [8.854, 0.055, 7.432], [5.48, 0.937, 12.791], [7.077, 9.882, 14.117], [1.863, 7.658, 7.723], [7.497, 6.16, 12.214], [5.289, 6.958, 11.156], [5.297, 0.625, 11.198], [8.114, 7.74, 5.353], [9.101, 1.448, 23.69], [4.052, 3.172, 19.611], [10.296, 4.806, 19.993], [6.292, 1.445, 23.74], [9.102, 4.95, 23.687], [6.556, 10.037, 18.608], [1.362, 3.197, 21.928], [3.857, 8.446, 23.691], [2.742, 8.459, 20.08], [2.737, 5.345, 15.434], [2.466, 7.337, 16.023], [10.396, 10.195, 23.316], [1.434, 8.969, 16.887], [1.655, 1.507, 18.235], [3.852, 1.453, 23.686], [5.146, 8.03, 19.111], [7.729, 1.447, 22.217], [8.249, 1.431, 20.059], [3.893, 6.696, 21.731], [8.148, 8.406, 20.13], [9.108, 8.448, 23.69], [7.825, 4.864, 20.009], [10.004, 5.464, 17.354], [3.849, 4.95, 23.691], [6.291, 4.946, 23.741], [3.887, 3.204, 21.731], [6.545, 4.777, 18.284], [5.146, 6.697, 23.317], [4.742, 10.204, 19.62], [2.481, 4.948, 22.215], [9.094, 3.221, 19.615], [9.039, 6.678, 19.513], [3.821, 6.652, 19.619], [6.612, 3.197, 21.927], [10.399, 6.697, 23.312], [2.598, 4.925, 20.091], [4.061, 8.428, 16.524], [3.38, 10.498, 18.156], [7.932, 3.266, 17.893], [9.138, 3.196, 21.733], [6.622, 3.858, 14.132], [1.141, 4.96, 18.578], [7.729, 4.947, 22.216], [1.148, 8.783, 18.812], [9.141, 10.195, 21.733], [1.042, 4.948, 23.738], [5.181, 1.556, 19.927], [8.556, 10.169, 19.107], [1.042, 1.446, 23.744], [6.298, 8.448, 23.742], [6.615, 10.196, 21.925], [5.142, 3.197, 23.314], [0.047, 4.69, 14.641], [5.151, 3.298, 17.832], [6.617, 6.698, 21.93], [5.149, 10.195, 23.315], [1.365, 10.197, 21.928], [3.892, 10.194, 21.734], [9.573, 8.547, 18.004], [9.142, 6.698, 21.73], [2.054, 1.076, 16.292], [2.484, 8.448, 22.217], [2.478, 1.448, 22.217], [0.145, 2.874, 18.301], [5.13, 5.045, 19.724], [1.368, 6.699, 21.922], [2.542, 6.517, 17.93], [10.392, 3.196, 23.317], [8.793, 0.337, 17.152], [7.734, 8.447, 22.218], [1.049, 8.446, 23.74], [0.377, 0.112, 19.084], [2.499, 9.034, 14.655], [4.874, 3.537, 15.166], [8.808, 2.163, 16.243], [2.528, 1.791, 20.014], [8.556, 7.54, 15.713], [5.185, 5.722, 16.987], [2.648, 3.528, 17.87], [0.512, 7.001, 19.362], [3.257, 10.227, 16.155], [9.44, 5.815, 15.691], [2.237, 9.424, 12.907], [1.7, 4.744, 13.98], [7.868, 4.773, 15.368], [5.653, 9.596, 10.699], [5.412, 4.967, 13.005], [0.452, 7.206, 15.439], [4.784, 0.3, 15.291], [9.889, 8.686, 16.024], [4.135, 4.26, 16.551], [2.231, 3.227, 13.141], [6.236, 8.16, 17.248], [7.498, 6.555, 18.119], [1.798, 6.048, 12.739]]}, "structure_after_r2SCAN": {"cell_angstrom": [10.5, 10.5, 29.0], "elements": "Si O Si O O O O O O Si O O Si O O O Si O O O Si O O O Si O O O O O Si O Si Si Si Si Si Si O O O O O Si Si O O O Si O O Si O Si Si O O Si O Si O O O O Si O O O O O Si O O Hf O O O O O O O O Hf Hf O Hf O O Hf O O O O O O O O O Hf Hf Hf Hf Hf Hf Hf O Hf O O O O O Hf Hf Hf Hf O O O Hf O O O Hf O O O Hf O O O O O Hf Hf O O O O Hf O Hf O O O O Bi O O O O O Ti Ti Ti Ti O O O O O Ti Ti O Bi O O", "tags": "00101001100001000111111100000101000011100011011011010110011001000110111021122122111211212121211222121211122111121121221122221122221212211212122111111111111111111111111", "positions_angstrom": [[4.132, 8.754, 5.958], [2.688, 8.373, 5.256], [8.481, 9.746, 13.184], [7.721, 10.191, 6.319], [8.628, 8.473, 12.227], [3.812, 10.216, 6.566], [1.936, 1.716, 6.076], [3.873, 3.175, 10.101], [1.692, 0.487, 12.776], [5.612, 3.394, 6.67], [0.353, 2.418, 8.166], [10.269, 0.332, 6.672], [8.254, 7.881, 8.493], [9.092, 2.677, 10.358], [8.756, 3.938, 7.928], [3.432, 5.638, 8.376], [9.342, 2.672, 8.76], [1.57, 2.042, 10.629], [3.82, 8.755, 12.211], [6.053, 1.749, 10.333], [4.576, 8.286, 10.86], [6.159, 4.464, 10.555], [7.738, 3.051, 12.652], [1.535, 6.264, 10.08], [0.407, 1.832, 6.628], [3.043, 1.366, 8.346], [9.001, 9.326, 8.476], [4.945, 4.82, 6.246], [0.233, 7.231, 5.577], [9.886, 6.272, 11.479], [9.237, 6.753, 6.016], [3.494, 8.019, 9.683], [8.638, 3.799, 6.301], [2.546, 6.866, 9.001], [3.883, 5.871, 6.821], [1.753, 7.31, 6.103], [0.93, 6.688, 11.516], [5.961, 0.38, 14.188], [3.71, 0.655, 10.75], [9.83, 2.774, 5.8], [2.514, 5.866, 5.926], [5.71, 3.415, 8.274], [10.294, 2.337, 12.578], [1.322, 1.954, 12.243], [7.04, 8.724, 6.1], [6.844, 1.604, 14.866], [9.6, 9.674, 14.37], [8.46, 1.379, 8.282], [5.476, 3.213, 9.835], [8.51, 0.565, 12.203], [4.424, 7.41, 6.846], [8.496, 7.078, 11.469], [5.634, 8.903, 5.296], [6.012, 5.58, 11.717], [8.834, 2.156, 11.897], [9.16, 6.843, 7.639], [8.917, 5.226, 5.588], [2.993, 1.83, 9.891], [7.99, 7.336, 9.959], [3.354, 1.25, 6.777], [6.888, 8.104, 7.622], [1.062, 8.278, 11.765], [7.098, 3.296, 6.004], [4.581, 2.198, 6.266], [8.854, 0.055, 7.432], [5.459, 0.853, 12.712], [7.017, 9.67, 13.936], [1.863, 7.658, 7.723], [7.471, 6.095, 12.202], [5.257, 6.863, 11.121], [5.285, 0.542, 11.124], [8.114, 7.74, 5.353], [9.032, 1.047, 23.404], [4.019, 2.774, 19.324], [10.236, 4.403, 19.76], [6.223, 1.044, 23.454], [9.033, 4.549, 23.402], [6.487, 9.66, 18.336], [1.293, 2.796, 21.642], [3.788, 8.045, 23.405], [2.694, 8.091, 19.808], [2.512, 4.96, 15.309], [2.362, 6.994, 15.808], [10.327, 9.794, 23.031], [1.399, 8.632, 16.714], [1.565, 1.125, 18.0], [3.783, 1.052, 23.4], [5.07, 7.66, 18.819], [7.66, 1.046, 21.931], [8.167, 1.046, 19.787], [3.824, 6.295, 21.445], [8.071, 8.004, 19.845], [9.039, 8.047, 23.404], [7.741, 4.466, 19.67], [9.833, 5.187, 17.245], [3.78, 4.549, 23.406], [6.222, 4.545, 23.455], [3.818, 2.802, 21.445], [6.499, 4.38, 17.854], [5.077, 6.296, 23.031], [4.666, 9.814, 19.372], [2.412, 4.547, 21.929], [9.009, 2.836, 19.339], [8.946, 6.267, 19.21], [3.779, 6.261, 19.341], [6.543, 2.796, 21.641], [10.33, 6.296, 23.026], [2.538, 4.543, 19.817], [3.981, 8.047, 16.259], [3.336, 10.163, 17.897], [7.877, 2.833, 17.606], [9.069, 2.795, 21.447], [6.458, 3.613, 14.075], [1.068, 4.586, 18.355], [7.66, 4.546, 21.93], [1.064, 8.392, 18.616], [9.072, 9.794, 21.447], [0.974, 4.546, 23.452], [5.13, 1.159, 19.667], [8.482, 9.781, 18.872], [0.973, 1.045, 23.458], [6.229, 8.047, 23.456], [6.546, 9.795, 21.639], [5.072, 2.796, 23.029], [-0.229, 4.411, 14.52], [5.087, 2.861, 17.515], [6.548, 6.297, 21.644], [5.08, 9.794, 23.029], [1.296, 9.796, 21.642], [3.823, 9.793, 21.448], [9.508, 8.164, 17.761], [9.073, 6.297, 21.444], [1.938, 0.707, 16.05], [2.415, 8.047, 21.931], [2.409, 1.046, 21.932], [0.07, 2.503, 18.03], [5.071, 4.66, 19.333], [1.299, 6.298, 21.637], [2.444, 6.176, 17.709], [10.323, 2.795, 23.031], [8.766, -0.089, 16.9], [7.665, 8.046, 21.932], [0.98, 8.044, 23.454], [0.292, -0.262, 18.843], [2.354, 8.723, 14.475], [4.651, 3.064, 14.838], [8.796, 1.748, 15.985], [2.477, 1.389, 19.75], [8.44, 7.314, 15.447], [5.048, 5.25, 16.595], [2.569, 3.119, 17.641], [0.417, 6.632, 19.168], [3.164, 9.88, 15.957], [9.246, 5.558, 15.585], [2.191, 9.261, 12.778], [1.448, 4.518, 13.873], [7.625, 4.499, 15.414], [5.659, 9.518, 10.637], [5.388, 4.912, 13.026], [0.313, 6.888, 15.318], [4.712, -0.04, 15.12], [9.786, 8.432, 15.848], [3.992, 3.793, 16.274], [2.159, 3.069, 13.069], [6.16, 7.865, 16.952], [7.36, 6.214, 17.813], [1.67, 5.906, 12.724]]}, "run_times": ["melt and quench of 2 cells with the learned potential PET-MAD, 64 runs (167 atoms): 2,158 to 6,281 s each on 4 vCPUs (AMD EPYC, Intel Xeon).", "r²SCAN relaxation, 128 runs (167 atoms): 103 to 1,185 s each on 16 vCPUs (AMD EPYC, Intel Xeon).", "HSE06 single point, 4 runs (167 atoms): 488 to 725 s each on 16 vCPUs (AMD EPYC, Intel Xeon)."]}